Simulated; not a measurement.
{"property": "adsorption energy", "adsorbate": "O3", "adsorbate_name": "ozone", "adsorbate_formula": "O3", "surface": "bare rutile GeO₂(110)", "series": ["Adsorption of oxidants on bare rutile GeO₂(110), changing the oxidant", "Adsorption of O3 on the bare (110) faces of rutile oxides, changing the metal"], "definition": "The energy of the slab with one adsorbate, less those of the relaxed clean slab and the free adsorbate, so that a negative one means binding. It has no zero-point, thermal or spin–orbit term.", "method": "Plane-wave PAW DFT, with a dipole correction and Gaussian smearing of 0.01 eV, extrapolated to none. r²SCAN+rVV10 relaxed the slabs at a cutoff of 570 eV with the Γ point. rev-vdW-DF2, RPBE-D3, HSE06-D3 and ωB97M-V are self-consistent single points on those structures, at 510 eV (570 for ωB97M-V). D3 is the dftd3 library's, with zero damping for RPBE and Becke–Johnson damping for HSE06. The free adsorbate is in a box, at Γ. The DFT code's cutoffs are the middle of a smooth edge, and its single points have its search for lower electronic states. The slab's runs have no spin, and that with the adsorbate was tested for a magnetic state.", "slab": "The slab was cut from the bulk crystal, with 4 trilayers, of which the lowest 2 are held. Its back is bare and relaxed. Its cell has 96 O and 48 Ge, and one adsorbate on one side, which is 0.93 per nm².", "search": "The learned potential PET-MAD with D3 proposed poses from 80 starts and 24 further moves. DFT took a few steps in 5 trials, and went on to relax 3. The search was for the whole molecule, and didn't look for its reactions, whose products may lie much lower. Starts were put in contact, so a barrier may lie between the gas and a structure here.", "known_errors": "Against 25 measured energies of small molecules on bare MgO, TiO₂ and ZnO, r²SCAN+rVV10 passed our check. It missed them by 0.12 eV on average (20% of their mean), always binding too strongly, and changes between like cases by 0.08 eV (23%). The other methods' errors in the energies were 9% in rev-vdW-DF2, 17% in RPBE-D3, 24% in HSE06-D3 and 19% in ωB97M-V. In 76 adsorptions of molecules on silicon and, less often, its oxide and nitride, mostly weak ones, the mean differences from our values corrected to CCSD(T) were 8% (0.05 eV) for r²SCAN+rVV10, 10% for rev-vdW-DF2, 12% for ωB97M-V, 15% for RPBE-D3 and 17% for HSE06-D3. In 70 random cases, two searches that were at least as thorough as this one differed by over 0.05 eV in five (by up to 1.2 eV, or about 50%), and in a sixth only one of them found a minimum with the molecule whole. So a lower structure is missed in a few per cent or more. In 25 cases, 1.3 to 2 times the area moved the energy by 0.02 eV on average (1%), and 0.19 at most. In 27 cases on nine crystalline faces, a slab half as thick again moved it by 0.01 eV on average (1%) and 0.08 at most, but on rutile TiO₂(110) the thickness moved it by up to 0.3 eV (12%).", "notes": ["Binding on this face changes with the number of layers. On the bare slab, split water is bound about 0.1 eV (7%) more weakly than with five or six."], "adsorption_energy_eV": {"r²SCAN+rVV10": -0.86, "rev-vdW-DF2": -0.67, "RPBE-D3": -0.43, "HSE06-D3": -0.43, "ωB97M-V": -0.56}, "agreement": "The 5 functionals agree on the sign. They span 0.43 eV, or 50% of r²SCAN+rVV10's value.", "log10_of_the_desorption_rate_per_s": {"about": "Only an estimate, which takes the binding energy for the barrier. Its prefactor of 1e16 per second is assumed, and could be off by two or three powers of ten. Each 0.1 eV of error in the energy is about another, and r²SCAN+rVV10 mostly binds too strongly, so the true rate is probably higher, and may lie outside the range. A reaction may come first.", "150 °C": {"r²SCAN+rVV10": 6, "range_over_the_functionals": [6, 11]}, "300 °C": {"r²SCAN+rVV10": 8, "range_over_the_functionals": [8, 12]}}, "in_r²SCAN+rVV10": {"geometry": {"about": "A bond here is a distance within 0.4 Å of the sum of two covalent radii, or 0.3 Å with H, and a partial one within about 0.7 Å.", "binding": "Its O is near enough to the surface's Ge for a long or partial bond.", "bonds_to_the_surface": {"adsorbate O (which had bonds to 1 O) to surface Ge (which had bonds to 5 O)": {"ang": [2.32], "bond_index_ICOBI": [0.19]}}, "height_of_its_lowest_O_over_the_outermost_O_ang": 0.87, "its_most_changed_bonds_free_and_adsorbed_ang": {"O–O": [[1.257, 1.276], [1.257, 1.276]]}, "largest_move_in_the_slab_but_for_H_ang": {"O": 0.13}, "shortest_distance_to_its_periodic_images_ang": 8.91}, "parts_of_the_energy_eV": {"straining_the_slab": 0.16, "straining_the_adsorbate": 0.04, "joining_the_two_in_those_shapes": -1.06}, "rVV10's_term_within_the_whole_eV": -0.26, "bader_charges_e": {"net_on_the_adsorbate's_atoms": -0.08, "at_its_closest_bonds_before_and_after": {"adsorbate O (which had bonds to 1 O)": [-0.12, -0.17], "surface Ge (which had bonds to 5 O)": [2.53, 2.56]}}, "dipole_of_the_free_adsorbate_debye": 0.65, "shift_of_the_vacuum_level_on_adsorption_eV": -0.45, "vibrations": {"about": "Harmonic and unscaled. The slab is fixed. Modes against the surface are rough, and those under 100 cm⁻¹ aren't listed.", "free_per_cm": [1244, 1152, 749], "adsorbed_per_cm": [1127, 1025, 719, 314, 308, 139, 124], "change_of_zero_point_energy_on_adsorption_eV": 0.05}, "other_relaxed_structures": [{"binding": "1 of its O is bonded to 1 Ge of the surface.", "closest_bonds": ["adsorbate O (which had bonds to 1 O) to surface Ge (which had bonds to 5 O), 1.89 Å"], "energy_from_the_same_zero_eV": -0.86}], "structure": {"about": "In Å, from the slab's nearest atom, with z along the outward normal.", "cell_ang": [[10.619, 0.0, 0.0], [3.333, 10.083, 0.0], [0.0, 0.0, 29.0]], "adsorbate": ["O -2.07 -1.48 2.30", "O -1.17 -0.83 2.93", "O -0.27 -0.18 2.30"], "nearest_atoms_of_the_slab": ["Ge 0.00 0.00 0.00", "Ge -2.32 -1.68 0.00", "O -1.85 0.11 0.14", "O -0.48 -1.79 0.15", "O -4.17 -1.59 0.26", "O 0.50 1.78 0.26", "O 1.85 -0.09 0.26", "O -2.82 -3.46 0.26", "O -4.12 0.82 1.43", "O -1.81 2.49 1.43", "O 1.80 -2.50 1.42", "O -0.52 -4.17 1.43", "Ge -2.98 1.67 0.33", "Ge 0.65 -3.35 0.33"]}}, "orbital_levels_from_the_vacuum_eV": {"about": "A thin slab's edges differ from a thick crystal's, and may be those of either face. An empty level within 1.2 eV of the vacuum is left out.", "r²SCAN+rVV10": {"clean_slab_over_the_whole_zone": {"highest_filled": -8.26, "lowest_empty": -5.97}, "free_adsorbate": {"highest_filled": -8.2, "lowest_empty": -6.0}, "with_the_adsorbate_on_the_mesh": {"highest_filled": -7.84, "lowest_empty": -7.53, "shares_of_those_on_the_adsorbate": [0.0, 0.89]}}, "HSE06": {"clean_slab_over_the_whole_zone": {"highest_filled": -9.12, "lowest_empty": -5.63}, "free_adsorbate": {"highest_filled": -9.38, "lowest_empty": -5.45}, "with_the_adsorbate_on_the_mesh": {"highest_filled": -8.61, "lowest_empty": -7.35, "shares_of_those_on_the_adsorbate": [0.0, 0.93]}}}, "runs_below": "They are those on the slab with its adsorbate, and any that ran out of memory. The references' had like inputs, and are left out with their warnings. The first steps were stopped after six on purpose, which the DFT code can call a failure.", "run_times": ["search for poses with the learned potential PET-MAD-S 1.6.0 and D3 (147 atoms): 831 s on 16 vCPUs (Intel Xeon).", "r²SCAN+rVV10 first steps from several poses in the DFT code, 2 runs (147 atoms): 116 to 453 s each on 8 vCPUs (Intel Xeon).", "r²SCAN+rVV10 relaxation, 3 runs (147 atoms): 107 to 173 s each on 8 vCPUs (AMD EPYC, Intel Xeon).", "r²SCAN+rVV10 forces at displaced structures, for vibrations, in the DFT code (147 atoms): 1,078 s on 8 vCPUs (Intel Xeon).", "r²SCAN+rVV10 single point, 2 runs (147 atoms): 160 to 468 s each on 8 vCPUs (AMD EPYC, Intel Xeon).", "rev-vdW-DF2 and RPBE single points (147 atoms): 85 s on 8 vCPUs (Intel Xeon).", "HSE06 single point (147 atoms): 343 s on 8 vCPUs (AMD EPYC).", "ωB97M-V single point (147 atoms): 2,477 s on 8 vCPUs (Intel Xeon)."]}